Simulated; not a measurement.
{"step": "SiH2OC(CH3)(CHC(CH3)(O))* → acac* + SiH2*", "abbreviations": {"acac": "acetylacetonate, C5H7O2"}, "face": "Rh(100)", "about": "Part of a network of reactions for the thermal atomic layer deposition of Rh on itself. The slab was cut from the crystal at rev-vdW-DF2's lattice (a = 3.811 Å), and is 7.6 Å thick, with its lowest 60% of atoms held. In rev-vdW-DF2 its surface energy is 14% above that of the lowest face that was tried, (111). In rev-vdW-DF2's tests of this slab with Cl, CO and an adatom, a finer k-mesh than the energies' moved an energy of adsorption by up to 0.01 eV (0.6%), a wider cell (where the site was the same) by 0.007 eV (0.4%), and more held layers by 0.02 eV (1.1%), where the percentages are of those energies' mean size.", "method": "Plane-wave PAW DFT in our DFT code. rev-vdW-DF2 made the structures and vibrations, from starts that learned potentials proposed, and r²SCAN+rVV10, optB88-vdW and RPBE are single points on those structures. optB88-vdW is close kin to rev-vdW-DF2, so their agreement shows little, and RPBE has no dispersion, so it binds large fragments too weakly. A star marks what is adsorbed. Each fragment is alone in its cell on a clean face, where a film that grows is crowded and rough. Energies are electronic, with no zero-point energy unless they say so. The slab is Rh80, with its lowest 48 atoms held, in a cell of 1.16 nm² by 25 Å, with a dipole correction. Its k-mesh is 2×2 shifted for structures and 3×3 for energies, which are extrapolated from a Gaussian smearing of 0.2 eV. Each energy had a search for lower electronic states. rev-vdW-DF2's also tested for a magnet, and the other methods have spin only where it found one. Wavenumbers are with the slab held still, so by the reduced mass the stretch of a bond to one of its atoms is too low, by up to about half where that atom is much the lighter. Reactants and products are each at their lowest found, and apart, from runs that aren't among those timed here. Atoms count as bonded within 1.22 times the sum of their covalent radii plus 0.1 Å, and hollows of different stacking aren't told apart.", "search": "The learned potential PET-MAD began 36 scans and 80 guesses with the bonds half made, and refined the lowest, which it also tried at 24 other places. Another learned potential climbed from 32 copies of the lowest tops. DFT tried 3 of the lowest paths, and a lower one may exist. Moves between sites and conformers are taken to be faster than the step. One calculator jumped between all these structures, which is the likely cause of any warning on its trajectory's energy.", "known_errors": ["Against 15 barriers of small molecules on Ru, Rh, Ir and NiAl, derived from measurements (three are those of functionals that match molecular beams, one of them RPBE), the mean absolute error was 0.41 eV (46% of the mean size) in rev-vdW-DF2, 0.50 (55%) in r²SCAN+rVV10, 0.35 (39%) in optB88-vdW and 0.16 (18%) in RPBE. On average rev-vdW-DF2 put the 7 from the gas 0.56 eV (77%) too low, the 5 splittings on the surface 0.29 eV (31%) too low and the 3 recombinations 0.28 eV (22%) too high. In rev-vdW-DF2, 29 differences between them of over 0.2 eV (0.87 on average) were 58% off, and 86% had the right sign. So rev-vdW-DF2 missed our pass mark (0.2 eV and 25%, with differences under 50% off and 85% right in sign). RPBE met it. Trends between faces are barely tested. No measured case had a halogen, a precursor or a large ligand, or was on Mo or a silicide.", "A random 162 steps were searched again on PET-MAD alone, about three times as hard and from another seed. In rev-vdW-DF2 its top was over 0.1 eV lower (about 14% of a typical barrier) in 24, and that much higher in 11. Only 10 of the lower ones were converged saddles that lead to the products, and those were at most 0.5 eV lower.", "As a test of the program alone, VASP made r²SCAN+rVV10 single points on the same structures for 1099 steps of smaller fragments without spin. Its barriers differed from our DFT code's by a mean 0.004 eV (0.6% of their mean size), and by at most 0.03."], "outcome": "The top is a saddle that was converged on DFT's forces, with a negative curvature along its mode. DFT relaxations from its two sides gave the structures before and after it. Those could stop at 0.05 eV/Å, so either may be a shelf and no true minimum. The saddle's mode hardly changes the reacting O–Si distance, so it's mainly another motion, such as a turn, a slide or an approach to the slab.", "top_above_the_reactants_eV": {"rev-vdW-DF2": 0.07, "r²SCAN+rVV10": 0.06, "optB88-vdW": 0.1, "RPBE": 0.09, "range": "0.04 eV, of values near zero (0.04 eV without RPBE)"}, "rates": {"about": "By transition-state theory, at kT/h over the highest in free energy of the top and the two sides, with no tunnelling, diffusion or count of equivalent paths. Where two fragments meet, a constant is per site, and is to be multiplied by both coverages. The adsorbate's atoms vibrate harmonically on a rigid slab, with imaginary modes and those under 50 cm⁻¹ raised to that, which understates the entropy of what is loosely bound.", "°C": [200, 300, 400], "forward": {"rev-vdW-DF2_zero_point_change_to_the_top_eV": -0.04, "rev-vdW-DF2_prefactor_over_the_top_at_300_°C_per_s": "2.7e+12", "log10_rate_constant_per_s": {"rev-vdW-DF2": [12.2, 12.2, 12.3], "r²SCAN+rVV10": [12.2, 12.3, 12.3], "optB88-vdW": [11.8, 12.0, 12.1], "RPBE": [11.9, 12.0, 12.1], "range": [0.4, 0.3, 0.2], "range_without_RPBE": [0.4, 0.3, 0.2]}}}, "in_rev-vdW-DF2": {"apart": {"SiH2OC(CH3)(CHC(CH3)(O))*": "C to 1 Rh (×2); O to 1 Rh (×2); C to 2 Rh; Si to 2 Rh", "acac*": "C to 1 Rh (×2); O to 1 Rh (×2); C to 2 Rh"}, "along_the_path": {"before": {"eV_against_the_top_on_the_structures_mesh": -0.06, "parting_O14–Si15_Å": 1.77, "bonded": "C to 1 Rh (×2); O to 1 Rh (×2); C to 2 Rh; Si to 2 Rh"}, "top": {"eV_against_the_top_on_the_structures_mesh": 0.0, "parting_O14–Si15_Å": 1.79, "bonded": "C to 1 Rh (×2); O to 1 Rh (×2); C to 2 Rh; Si to 2 Rh"}, "after": {"eV_against_the_top_on_the_structures_mesh": -1.18, "parting_O14–Si15_Å": 2.76, "bonded": "C to 1 Rh (×2); O to 1 Rh (×2); C to 2 Rh; Si to 4 Rh; H to 2 Rh"}}, "at_the_top": {"bonds_to_the_slab_Å": {"C5–Rh(s)": [2.18], "O6–Rh(s)": [2.01], "C7–Rh(s)": [2.31, 2.47], "C9–Rh(s)": [2.13], "O14–Rh(s)": [2.24], "Si15–Rh(s)": [2.33, 2.58]}, "own_bonds_Å": {"C1–C5": 1.52, "C5–O6": 1.33, "C5–C7": 1.47, "C7–C9": 1.46, "C9–C10": 1.51, "C9–O14": 1.4, "O14–Si15": 1.79, "Si15–H16": 1.53, "Si15–H17": 1.5}, "bader_charge_e": -0.15, "bader_charges_e": {"C1": 0.02, "C5": 0.6, "O6": -0.99, "C7": -0.11, "C9": 0.45, "C10": 0.02, "O14": -1.23, "Si15": 2.17}, "work_function_eV": {"clean": 5.37, "with_it": 4.68}, "d_band_centre_of_the_bonded_atoms_when_clean_eV": -1.7, "largest_move_of_a_slab_atom_Å": 0.14, "wavenumbers_cm-1": "117i 80 108 129 149 174 202 215 241 248 258 283 296 323 336 395 438 479 534 570 599 648 721 814 841 855 870 940 973 985 995 1078 1147 1210 1242 1335 1348 1372 1401 1405 1413 1414 1884 2076 2883 2898 2939 2953 3020 3025 3057", "structure_Å": "C1 0.00 0.00 2.95; H2 -0.99 -0.32 2.59; H3 0.05 1.10 2.94; H4 0.12 -0.36 3.99; C5 1.08 -0.64 2.09; O6 0.98 -1.96 1.98; C7 2.39 0.03 2.06; H8 2.36 1.05 2.46; C9 3.71 -0.58 2.13; C10 4.77 0.08 2.96; H11 4.67 1.18 2.94; H12 5.78 -0.17 2.59; H13 4.70 -0.26 4.01; O14 3.75 -1.98 2.16; Si15 5.18 -3.04 1.99; H16 4.46 -4.37 2.23; H17 5.99 -2.77 3.23; Rh(s) 0.92 0.18 0.08; Rh(s) 0.91 -2.54 0.06; Rh(s) 3.66 0.18 0.13; Rh(s) 3.61 -2.54 0.00; Rh(s) 6.31 -2.54 0.02"}}, "notes": ["SiH2* has no energy, as it relaxed to SiH* + H*.", "Past the top further bonds part, to give acac* + SiH* + H*, so the path doesn't end at the equation's products, and any backward rate follows only from detailed balance."], "run_times": ["a search for a fragment's poses with the learned potential PET-MAD (97 atoms): 1,081 s on 16 vCPUs (AMD EPYC).", "a search for a step's saddles with the learned potential PET-MAD (97 atoms): 5,423 s on 16 vCPUs (AMD EPYC).", "rev-vdW-DF2 search for a saddle and its ends in our DFT code, with the learned potential PET-MAD choosing the steps, 2 runs (97 atoms): 1,318 to 4,066 s each on 16 vCPUs (AMD EPYC, Intel Xeon).", "rev-vdW-DF2 relaxation of a slab in our DFT code (80 atoms): 67 s on 16 vCPUs (Intel Xeon).", "rev-vdW-DF2 single point on a slab in our DFT code, with a search for lower electronic states, 3 runs (80 to 97 atoms): 36 to 602 s each on 16 vCPUs (AMD EPYC, Intel Xeon).", "r²SCAN+rVV10 single point on a slab in our DFT code, with a search for lower electronic states, 2 runs (80 to 97 atoms): 157 to 204 s each on 16 vCPUs (AMD EPYC).", "optB88-vdW single point on a slab in our DFT code, with a search for lower electronic states, 2 runs (80 to 97 atoms): 98 to 129 s each on 16 vCPUs (Intel Xeon).", "RPBE single point on a slab in our DFT code, with a search for lower electronic states, 2 runs (80 to 97 atoms): 67 to 153 s each on 16 vCPUs (AMD EPYC, Intel Xeon).", "searches for saddles and their ends with a learned potential, and not DFT (97 atoms): 18 s on one shared H100.", "rev-vdW-DF2 relaxation of a held top in our DFT code, with the learned potential PET-MAD choosing the steps (97 atoms): 179 s on 16 vCPUs (Intel Xeon).", "rev-vdW-DF2 force constants of an adsorbate by finite differences in our DFT code, 3 runs (97 atoms): 652 to 942 s each on 16 vCPUs (AMD EPYC)."]}